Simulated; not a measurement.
{"formula": "CsYHgSe3", "space_group": "Cmcm", "property": "band gap", "method": {"name": "HSE06, without phonons or spin–orbit coupling, but for the values that name the coupling", "program": "dft", "known_error": "In our tests on 150 semiconductors to which it gave 1 to 4 eV, HSE06 missed the measured gap by 0.3 eV on average, and was up to about 1 eV too narrow in ionic ones."}, "notes": ["The change that spin–orbit coupling makes to the gap is from HSE06 made self-consistent with it.", "In our tests on 16 gaps under 4 eV, HSE06 with the coupling was 0.2 eV narrower than measured on average, and it can be 1 eV narrower in an ionic crystal."], "values": {"band_gap_eV": 2.36, "gap_type": "direct", "valence_top_at": "Γ", "conduction_bottom_at": "Γ", "least_direct_gap_eV": 2.36, "band_gap_with_spin_orbit_eV": 2.26, "least_direct_gap_with_spin_orbit_eV": 2.26}, "measured": ["The measured band gap is 2.54 eV, for light travelling along the 11.0 Å axis, at an unstated temperature, by optical absorption, on a single crystal, taken here to be of the form with space group Cmcm (Mitchell et al., Inorganic Chemistry, 2003).", "A measured gap includes the effects of vibrations and of spin–orbit coupling, which usually narrow it, and an optical one is lower again by the exciton's binding. Where the gap is indirect, a value that isn't said to be direct or indirect may be the lowest direct gap.", "Measured: band gap 2.54 eV (orthorhombic, single crystal, (001) face, measured on (001) crystal face).", "Measured: optical gap 2.54 eV (orthorhombic, single crystal, (001) face)."], "structure": {"cell": {"a": 4.237, "b": 15.836, "c": 11.044}, "sites": [["Cs", "4c", 0, 0.2563, 0.25], ["Y", "4a", 0, 0, 0], ["Hg", "4c", 0, 0.549, 0.25], ["Se", "4c", 0, 0.9401, 0.25], ["Se", "8f", 0, 0.3777, 0.5401]], "relaxed_in": "r²SCAN+rVV10", "starting_structure": "a measured one from the Crystallography Open Database"}, "ground_state": {"method": "r²SCAN+rVV10", "program": "dft", "energy_above_hull_meV_per_atom": 0, "band_gap_eV": 1.84, "band_gap_with_spin_orbit_eV": 1.76, "magnetic_order": "none"}, "run_times": {"this_property": ["HSE06 single point with band energies (12 atoms, 24 k-points, bands at 2 k-points): 22 s on 16 vCPUs (AMD EPYC).", "HSE06 single point (12 atoms, 12 k-points): 11 s on 16 vCPUs (AMD EPYC).", "HSE06+SOC single point (12 atoms, 12 k-points): 54 s on 16 vCPUs (AMD EPYC).", "Together these used 23 vCPU-minutes."]}}